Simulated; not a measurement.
{"material": "AuSn on α-Ga₂O₃(0001)", "family": "contacts to zinc oxide and gallium oxide", "design": {"semiconductor": "alpha-Ga2O3", "face": "(0001)", "contact": "AuSn"}, "name": "AuSn on α-Ga₂O₃(0001)", "semiconductor": "alpha-Ga2O3", "semiconductor_face": "(0001)", "contact": "AuSn", "contact_structure": "relaxed from COD 1510301", "contact_space_group": "P6_3/mmc", "spin": "none, so any magnetic order is left out", "terminating_element": null, "segregated_element": null, "method": "Periodic cells of alternating semiconductor and contact, each with two interfaces and its own orientation of the contact, which takes the strain. The learned potential PET-MAD chose each cell's endings and arrangement. Our DFT code then relaxed all but the semiconductor's middle in r²SCAN (PAW, 480 eV). A barrier joins r²SCAN's Fermi level to the bulk's HSE06 band edges through the electrostatic potential in that middle, with spin–orbit coupling in the valence edge. It and the interface energy are means of the cell's two interfaces. The interface energy is against the bulk semiconductor and the strained contact, whose strain energy is the learned potential's, at the chemical potentials given, which are in the middle of any range that is left free, and against the pure element for any added atoms. That with no reservoir has each cell at the potentials that favour it least, of those that the two crystals allow. A relaxation has settled once its forces are under 0.12 eV/Å and the next step promises under 0.03 eV, or once they are under 0.35 eV/Å and two steps have gained under 0.03 eV.", "check_against_measurements": {"summary": "This method failed its comparison with measurements on such contacts. Against published electron barriers of 28 contacts on ZnO and β-Ga₂O₃, it was 0.57 eV off (root mean square), and 0.28 eV too low on average. The difference between two contacts was 0.75 eV off, which is worse than the 0.25 eV of predicting none, as it makes barriers vary with the metal far more than measured ones do. Compounds and interface energies are unchecked. That comparison came before the search was made to favour stoichiometric faces, and a rerun of most of its cases was still worse than predicting none. The calculated gaps of ZnO and β-Ga₂O₃ are only 2.50 and 4.19 eV, against a measured 3.35 (as quoted in Allen's thesis, University of Canterbury, 2008) and 4.88 (as quoted by Mock et al., Physical Review B 96, 245205, 2017), so hole barriers are probably too low. So these values are this method's, and aren't known to be a real contact's.", "properties": {}}, "notes": ["with one cell, the barrier is that of the arrangement found, and another search could give a different one", "every interface is clean and at 0 K; the search lets the outer 3 to 4 Å of each crystal mix, which for a reactive metal can take up most or all of the contact, as that may be only 11 Å thick", "the search is short and can miss the lowest arrangement, and the barriers have no image lowering or band bending", "the k-mesh is shifted to leave out the zone's centre, so states at a band's very edge aren't sampled; a negative barrier means that the Fermi level lies in the band, and its size is rough", "VASP supplied the band edges' small steps from the k-mesh to the true extrema, and the spin–orbit shift", "in choosing the cells, any more or less O than a stoichiometric face has was priced at whichever end of the semiconductor's range of chemical potentials favours it least"], "electron_barrier_eV": 1.55, "hole_barrier_eV": 3.08, "hse06_band_gap_eV": 4.62, "interface_energy_J_per_m2": 1.12, "interface_energy_with_no_reservoir_J_per_m2": 1.21, "values_are": "means over the cells", "cells_without_a_result": 0, "barrier_standard_error_eV": 0.32, "barrier_standard_error_is": "from the difference between a cell's two interfaces", "chemical_potentials_against_the_elements_eV": {"Ga": -2.59, "O": -1.72, "Au": -0.19, "Sn": -0.19}, "cells": [{"contact_face": "(0001)", "contact_strains_percent": [-0.9, -0.9], "area_angstrom2": 64.5, "formula": "Au16Ga66O99Sn20", "electron_barrier_eV": 1.55, "hole_barrier_eV": 3.08, "interface_energy_J_per_m2": 1.12, "rough_electron_barriers_at_the_semiconductors_upper_and_lower_faces_from_the_field_in_its_middle_eV": [1.23, 1.87], "k_mesh": [4, 4, 1], "largest_force_eV_per_angstrom": 0.116, "relaxation_settled": true, "thickest_mixed_layer_angstrom": 0.0, "contact_atoms": 36, "contact_atoms_over_3.6_angstrom_from_the_semiconductors": 26, "structure_from_the_learned_potential": {"lattice_angstrom": [[0.0, 8.633, 0.0], [-7.476, -4.317, 0.0], [2.118, 4.569, 39.413]], "species": ["Sn", "Sn", "Sn", "Sn", "Au", "Au", "Au", "Au", "Sn", "Sn", "Sn", "Au", "Sn", "Ga", "Ga", "Ga", "O", "O", "O", "O", "O", "O", "O", "O", "O", "Ga", "Ga", "Ga", "Ga", "Ga", "Ga", "O", "O", "O", "O", "O", "O", "O", "O", "O", "Ga", "Ga", "Ga", "Ga", "Ga", "Ga", "O", "O", "O", "O", "O", "O", "O", "O", "O", "Ga", "Ga", "Ga", "Ga", "Ga", "Ga", "O", "O", "O", "O", "O", "O", "O", "O", "O", "Ga", "Ga", "Ga", "Ga", "Ga", "Ga", "O", "O", "O", "O", "O", "O", "O", "O", "O", "Ga", "Ga", "Ga", "Ga", "Ga", "Ga", "O", "O", "O", "O", "O", "O", "O", "O", "O", "Ga", "Ga", "Ga", "Ga", "Ga", "Ga", "O", "O", "O", "O", "O", "O", "O", "O", "O", "Ga", "Ga", "Ga", "Ga", "Ga", "Ga", "O", "O", "O", "O", "O", "O", "O", "O", "O", "Ga", "Ga", "Ga", "Ga", "Ga", "Ga", "O", "O", "O", "O", "O", "O", "O", "O", "O", "Ga", "Ga", "Ga", "Ga", "Ga", "Ga", "O", "O", "O", "O", "O", "O", "O", "O", "O", "Ga", "Ga", "Ga", "Ga", "Ga", "Ga", "O", "O", "O", "O", "O", "O", "O", "O", "O", "Ga", "Ga", "Ga", "Sn", "Sn", "Au", "Au", "Au", "Sn", "Sn", "Sn", "Sn", "Sn", "Sn", "Au", "Au", "Au", "Au", "Sn", "Sn", "Sn", "Sn", "Au", "Au", "Au", "Au"], "cartesian_positions_angstrom": [[-5.84, 3.368, -17.058], [-5.585, -0.88, -17.088], [-1.851, 1.091, -16.854], [-1.93, 5.481, -16.899], [-4.485, 5.436, -15.697], [-4.352, 1.461, -15.701], [-0.581, 3.304, -15.541], [-0.745, 7.574, -15.268], [-3.086, 3.49, -14.42], [-6.782, 1.096, -14.264], [-6.836, -3.139, -14.294], [-4.851, -0.883, -14.131], [-2.443, -1.411, -12.853], [-7.287, -4.218, -11.812], [-2.537, 4.113, -11.855], [-5.004, 0.005, -11.767], [-1.65, -0.082, -11.426], [-1.67, 5.766, -11.536], [-6.55, 2.838, -11.277], [-4.126, 1.511, -11.231], [-1.511, 2.768, -11.226], [-6.722, -0.034, -11.203], [-3.883, -1.443, -11.133], [-4.219, 4.252, -11.167], [-6.544, -2.702, -11.165], [-0.022, 5.78, -10.396], [-2.464, 1.425, -10.349], [-4.928, 5.734, -10.269], [-4.972, 2.855, -9.998], [-7.449, -1.422, -9.988], [-2.543, -1.42, -9.659], [-0.788, 7.09, -9.061], [-0.944, 1.419, -9.029], [-0.776, 4.456, -9.038], [-5.964, 1.475, -8.988], [-3.247, 0.144, -8.956], [-3.259, 2.735, -8.975], [-5.718, -1.541, -8.969], [-5.712, 4.409, -8.956], [-3.431, 5.741, -8.935], [-7.445, 4.332, -8.152], [-2.477, 4.268, -8.138], [-5.021, 0.032, -8.126], [0.003, 5.746, -7.566], [-2.491, 1.445, -7.546], [-4.987, -2.878, -7.506], [-1.51, -0.004, -6.754], [-6.737, 3.007, -6.749], [-1.725, 3.002, -6.74], [-4.23, 1.307, -6.727], [-1.724, 5.629, -6.746], [-6.504, 0.002, -6.734], [-4.218, -1.307, -6.725], [-6.722, -3.003, -6.724], [-3.995, 4.313, -6.717], [0.002, 2.882, -5.893], [-2.482, -1.442, -5.898], [-4.994, 2.876, -5.908], [-4.975, 0.001, -5.294], [-7.48, -4.316, -5.304], [-2.498, 4.316, -5.297], [-3.241, -0.128, -4.487], [-0.76, 1.569, -4.493], [-3.471, 2.871, -4.49], [-5.742, 4.188, -4.494], [-3.247, 5.886, -4.487], [-5.961, -1.438, -4.491], [-0.757, 4.189, -4.493], [-5.745, 1.57, -4.493], [-0.977, 7.193, -4.492], [-2.492, 1.439, -3.657], [-4.984, -2.878, -3.657], [0.0, 5.755, -3.657], [0.0, 2.878, -3.064], [-2.492, -1.439, -3.064], [-4.984, 2.878, -3.064], [-6.72, 0.128, -2.24], [-1.736, 2.75, -2.24], [-6.498, -2.878, -2.24], [-1.736, 0.128, -2.24], [-4.228, -1.567, -2.24], [-1.513, 5.755, -2.24], [-4.228, 4.445, -2.24], [-6.72, 2.75, -2.24], [-4.005, 1.439, -2.24], [-4.984, 0.0, -1.417], [-7.476, -4.316, -1.417], [-2.492, 4.316, -1.417], [-2.492, 1.439, -0.823], [-4.984, 5.755, -0.823], [-7.476, 1.439, -0.823], [-0.757, 1.311, 0.0], [-5.741, -1.311, 0.0], [-0.979, 4.316, 0.0], [-3.249, 5.627, 0.0], [-0.757, 7.322, 0.0], [-3.471, 0.0, 0.0], [-5.741, 1.311, 0.0], [-3.249, 3.006, 0.0], [-5.963, 4.316, 0.0], [0.0, 2.878, 0.823], [-2.492, -1.439, 0.823], [-4.984, 2.878, 0.823], [-4.984, 0.0, 1.417], [-7.476, -4.316, 1.417], [-2.492, 4.316, 1.417], [-4.228, 1.567, 2.24], [-6.72, -0.128, 2.24], [-4.005, -1.439, 2.24], [-6.72, -2.75, 2.24], [-1.736, -0.128, 2.24], [-6.498, 2.878, 2.24], [-1.736, 5.884, 2.24], [-4.228, 4.188, 2.24], [-1.513, 2.878, 2.24], [-2.492, 1.439, 3.064], [-4.984, -2.878, 3.064], [0.0, 5.755, 3.064], [0.0, 2.878, 3.657], [-2.492, -1.439, 3.657], [-4.984, 2.878, 3.657], [-5.745, -1.57, 4.499], [-3.245, 0.128, 4.499], [-5.961, 1.442, 4.499], [-0.76, 7.066, 4.499], [-5.737, 4.444, 4.498], [-0.979, 1.442, 4.5], [-3.25, 2.748, 4.499], [-0.755, 4.443, 4.499], [-3.471, 5.76, 4.499], [-4.983, -0.003, 5.297], [-7.474, -4.315, 5.298], [-2.495, 4.318, 5.297], [-2.491, 1.44, 5.897], [-4.986, -2.878, 5.904], [-0.0, 5.755, 5.897], [-6.728, 3.006, 6.737], [-4.231, -1.305, 6.741], [-6.496, 0.004, 6.74], [-3.999, 4.314, 6.743], [-1.731, 5.626, 6.74], [-6.726, -3.009, 6.744], [-4.22, 1.317, 6.747], [-1.732, 3.0, 6.751], [-1.519, 0.003, 6.752], [-4.993, 2.877, 7.532], [-2.491, 7.192, 7.536], [-7.473, -1.434, 7.54], [-2.463, 4.324, 8.135], [-5.0, 0.02, 8.135], [-0.012, 8.613, 8.138], [-5.735, 4.208, 8.962], [-3.26, 5.889, 8.961], [-5.957, -1.456, 8.965], [-5.734, 1.566, 9.003], [-0.968, 7.195, 9.018], [-3.27, -0.114, 9.013], [-3.437, 2.896, 9.019], [-0.759, 4.2, 9.019], [-0.759, 1.548, 9.027], [-4.979, 5.758, 9.771], [-2.495, 1.438, 9.83], [-7.472, 1.438, 10.006], [-4.961, 2.909, 10.329], [-2.517, -1.444, 10.336], [-7.461, -1.443, 10.344], [-6.6, 2.739, 11.21], [-6.744, 0.046, 11.221], [-4.253, -1.538, 11.228], [-4.236, 4.485, 11.226], [-1.574, 5.846, 11.243], [-6.535, -2.896, 11.267], [-3.978, 1.524, 11.28], [-1.783, 0.108, 11.263], [-1.67, 2.754, 11.309], [-0.014, 8.488, 11.858], [-5.051, 0.099, 11.864], [-2.434, 4.385, 11.89], [-5.059, -2.795, 12.888], [-2.376, 1.478, 12.998], [-3.101, 4.039, 14.277], [-4.456, -0.118, 14.269], [-0.104, 0.112, 14.313], [-5.54, 2.484, 14.701], [-1.927, 6.498, 14.983], [-7.435, -3.1, 16.79], [-7.204, 1.362, 16.939], [-3.786, -0.526, 16.868], [-3.511, 3.627, 16.949], [-6.227, -0.934, 17.996], [-2.371, 1.434, 18.101], [-6.013, 3.549, 18.12], [-2.358, 5.938, 17.95], [-4.89, 1.355, 19.609], [-1.139, 3.62, 19.486], [-4.842, 5.734, 19.472], [-1.013, 7.961, 19.52], [-6.171, -0.783, 20.977], [-2.319, 1.444, 20.932], [-6.065, 3.571, 21.038], [-2.3, 5.807, 20.85]]}, "structure_relaxed_in_r2scan": {"lattice_angstrom": [[0.0, 8.633, 0.0], [-7.476, -4.317, 0.0], [2.164, 4.57, 39.407]], "species": ["Sn", "Sn", "Sn", "Sn", "Au", "Au", "Au", "Au", "Sn", "Sn", "Sn", "Au", "Sn", "Ga", "Ga", "Ga", "O", "O", "O", "O", "O", "O", "O", "O", "O", "Ga", "Ga", "Ga", "Ga", "Ga", "Ga", "O", "O", "O", "O", "O", "O", "O", "O", "O", "Ga", "Ga", "Ga", "Ga", "Ga", "Ga", "O", "O", "O", "O", "O", "O", "O", "O", "O", "Ga", "Ga", "Ga", "Ga", "Ga", "Ga", "O", "O", "O", "O", "O", "O", "O", "O", "O", "Ga", "Ga", "Ga", "Ga", "Ga", "Ga", "O", "O", "O", "O", "O", "O", "O", "O", "O", "Ga", "Ga", "Ga", "Ga", "Ga", "Ga", "O", "O", "O", "O", "O", "O", "O", "O", "O", "Ga", "Ga", "Ga", "Ga", "Ga", "Ga", "O", "O", "O", "O", "O", "O", "O", "O", "O", "Ga", "Ga", "Ga", "Ga", "Ga", "Ga", "O", "O", "O", "O", "O", "O", "O", "O", "O", "Ga", "Ga", "Ga", "Ga", "Ga", "Ga", "O", "O", "O", "O", "O", "O", "O", "O", "O", "Ga", "Ga", "Ga", "Ga", "Ga", "Ga", "O", "O", "O", "O", "O", "O", "O", "O", "O", "Ga", "Ga", "Ga", "Ga", "Ga", "Ga", "O", "O", "O", "O", "O", "O", "O", "O", "O", "Ga", "Ga", "Ga", "Sn", "Sn", "Au", "Au", "Au", "Sn", "Sn", "Sn", "Sn", "Sn", "Sn", "Au", "Au", "Au", "Au", "Sn", "Sn", "Sn", "Sn", "Au", "Au", "Au", "Au"], "cartesian_positions_angstrom": [[-5.844, 3.366, -17.031], [-5.58, -0.862, -17.098], [-1.86, 1.059, -16.868], [-1.973, 5.437, -16.909], [-4.522, 5.449, -15.673], [-4.349, 1.433, -15.696], [-0.604, 3.268, -15.572], [-0.751, 7.535, -15.254], [-3.096, 3.489, -14.423], [-6.806, 1.026, -14.284], [-6.88, -3.145, -14.285], [-4.836, -0.893, -14.108], [-2.435, -1.425, -12.836], [-7.276, -4.198, -11.823], [-2.543, 4.109, -11.868], [-5.01, 0.009, -11.764], [-1.647, -0.087, -11.393], [-1.681, 5.768, -11.47], [-6.554, 2.856, -11.241], [-4.133, 1.507, -11.192], [-1.518, 2.779, -11.191], [-6.724, -0.031, -11.174], [-3.903, -1.441, -11.119], [-4.21, 4.254, -11.133], [-6.551, -2.701, -11.116], [-0.019, 5.787, -10.376], [-2.463, 1.424, -10.334], [-4.923, 5.74, -10.253], [-4.972, 2.862, -9.988], [-7.451, -1.417, -9.973], [-2.535, -1.422, -9.684], [-0.794, 7.089, -9.026], [-0.948, 1.422, -8.996], [-0.774, 4.455, -9.005], [-5.959, 1.481, -8.96], [-3.238, 0.135, -8.936], [-3.259, 2.735, -8.947], [-5.72, -1.538, -8.937], [-5.71, 4.412, -8.926], [-3.427, 5.756, -8.908], [-7.445, 4.33, -8.15], [-2.48, 4.274, -8.137], [-5.011, 0.035, -8.129], [0.004, 5.746, -7.562], [-2.487, 1.445, -7.543], [-4.987, -2.874, -7.503], [-1.512, -0.002, -6.73], [-6.737, 3.004, -6.727], [-1.726, 3.003, -6.72], [-4.226, 1.306, -6.709], [-1.72, 5.63, -6.723], [-6.5, 0.007, -6.715], [-4.219, -1.309, -6.7], [-6.721, -3.002, -6.705], [-3.998, 4.319, -6.694], [0.004, 2.884, -5.895], [-2.482, -1.442, -5.897], [-4.993, 2.877, -5.91], [-4.975, 0.001, -5.299], [-7.48, -4.315, -5.309], [-2.496, 4.317, -5.302], [-3.244, -0.128, -4.471], [-0.757, 1.568, -4.476], [-3.47, 2.876, -4.474], [-5.745, 4.188, -4.478], [-3.245, 5.883, -4.47], [-5.961, -1.435, -4.474], [-0.759, 4.188, -4.475], [-5.742, 1.568, -4.478], [-0.977, 7.196, -4.476], [-2.492, 1.439, -3.657], [-4.984, -2.878, -3.657], [0.0, 5.755, -3.657], [0.0, 2.878, -3.064], [-2.492, -1.439, -3.064], [-4.984, 2.878, -3.064], [-6.72, 0.128, -2.24], [-1.736, 2.75, -2.24], [-6.498, -2.878, -2.24], [-1.736, 0.128, -2.24], [-4.228, -1.567, -2.24], [-1.513, 5.755, -2.24], [-4.228, 4.445, -2.24], [-6.72, 2.75, -2.24], [-4.005, 1.439, -2.24], [-4.984, 0.0, -1.417], [-7.476, -4.316, -1.417], [-2.492, 4.316, -1.417], [-2.492, 1.439, -0.823], [-4.984, 5.755, -0.823], [-7.476, 1.439, -0.823], [-0.757, 1.311, 0.0], [-5.741, -1.311, 0.0], [-0.979, 4.316, 0.0], [-3.249, 5.627, 0.0], [-0.757, 7.322, 0.0], [-3.471, 0.0, 0.0], [-5.741, 1.311, 0.0], [-3.249, 3.006, 0.0], [-5.963, 4.316, 0.0], [0.0, 2.878, 0.823], [-2.492, -1.439, 0.823], [-4.984, 2.878, 0.823], [-4.984, 0.0, 1.417], [-7.476, -4.316, 1.417], [-2.492, 4.316, 1.417], [-4.228, 1.567, 2.24], [-6.72, -0.128, 2.24], [-4.005, -1.439, 2.24], [-6.72, -2.75, 2.24], [-1.736, -0.128, 2.24], [-6.498, 2.878, 2.24], [-1.736, 5.884, 2.24], [-4.228, 4.188, 2.24], [-1.513, 2.878, 2.24], [-2.492, 1.439, 3.064], [-4.984, -2.878, 3.064], [0.0, 5.755, 3.064], [0.0, 2.878, 3.657], [-2.492, -1.439, 3.657], [-4.984, 2.878, 3.657], [-5.743, -1.566, 4.482], [-3.248, 0.129, 4.484], [-5.963, 1.44, 4.484], [-0.759, 7.068, 4.483], [-5.74, 4.444, 4.484], [-0.981, 1.44, 4.484], [-3.249, 2.75, 4.483], [-0.758, 4.444, 4.485], [-3.472, 5.758, 4.484], [-4.985, -0.001, 5.3], [-7.477, -4.315, 5.301], [-2.497, 4.318, 5.3], [-2.494, 1.442, 5.897], [-4.988, -2.876, 5.902], [-0.004, 5.757, 5.899], [-6.726, 3.008, 6.715], [-4.228, -1.303, 6.718], [-6.501, 0.003, 6.719], [-4.006, 4.313, 6.72], [-1.739, 5.626, 6.718], [-6.73, -3.006, 6.72], [-4.226, 1.318, 6.724], [-1.734, 3.004, 6.729], [-1.523, 0.004, 6.73], [-4.995, 2.877, 7.532], [-2.494, 7.194, 7.535], [-7.478, -1.435, 7.536], [-2.475, 4.324, 8.135], [-5.004, 0.019, 8.134], [-0.016, 8.617, 8.137], [-5.739, 4.211, 8.93], [-3.274, 5.891, 8.932], [-5.96, -1.456, 8.938], [-5.745, 1.567, 8.973], [-0.977, 7.195, 8.984], [-3.275, -0.109, 8.982], [-3.445, 2.892, 8.992], [-0.763, 4.198, 8.985], [-0.772, 1.552, 8.991], [-4.989, 5.758, 9.778], [-2.503, 1.437, 9.844], [-7.483, 1.439, 9.99], [-4.974, 2.909, 10.316], [-2.527, -1.44, 10.322], [-7.47, -1.445, 10.326], [-6.629, 2.758, 11.168], [-6.744, 0.049, 11.18], [-4.248, -1.536, 11.214], [-4.25, 4.479, 11.186], [-1.588, 5.831, 11.194], [-6.541, -2.89, 11.224], [-4.0, 1.523, 11.252], [-1.805, 0.102, 11.235], [-1.674, 2.753, 11.274], [-0.04, 8.503, 11.846], [-5.06, 0.099, 11.859], [-2.452, 4.379, 11.87], [-5.079, -2.789, 12.898], [-2.386, 1.527, 13.06], [-3.082, 4.054, 14.253], [-4.473, -0.086, 14.262], [-0.117, 0.195, 14.285], [-5.545, 2.584, 14.707], [-1.866, 6.431, 15.066], [-7.377, -3.113, 16.806], [-7.116, 1.31, 16.938], [-3.728, -0.51, 16.862], [-3.45, 3.644, 16.921], [-6.16, -0.974, 18.064], [-2.325, 1.443, 18.12], [-5.952, 3.515, 18.108], [-2.322, 5.941, 17.964], [-4.856, 1.302, 19.637], [-1.098, 3.584, 19.507], [-4.8, 5.674, 19.498], [-0.968, 7.952, 19.536], [-6.142, -0.831, 21.01], [-2.275, 1.435, 20.937], [-6.008, 3.537, 21.02], [-2.254, 5.793, 20.819]]}}], "notes_on_the_results": {"notes": ["the search could add or remove atoms at the chemical potentials given, as if from a reservoir, and the interface energy includes what that gained; had the two crystals been their only source, with pure elements left over, the same cells would give 1.21 J/m², or less if those elements reacted in turn"]}, "run_times": ["structure search with the learned potential PET-MAD (201 atoms): 1,018 s on 16 vCPUs (AMD EPYC).", "r²SCAN relaxation in our DFT code (201 atoms): 343 s on 16 vCPUs (Intel Xeon).", "r²SCAN single point in our DFT code (201 atoms): 1,532 s on 16 vCPUs (AMD EPYC)."]}